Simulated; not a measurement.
{"formula": "Ni2ZrGa", "space_group": "Fm-3m", "property": "phonon-limited electrical resistivity", "method": {"name": "Harmonic phonons and their coupling to the electrons by linear response in r²SCAN, without spin–orbit coupling, and then the Boltzmann equation, whose result our own script scales to the converged plasma energy", "program": "dft", "known_error": "In our tests it gave 0.35 to 1.6 times the measured resistivities of 37 compounds, and typically 0.85 times."}, "notes": ["The mesh of phonons stands for a supercell 13 Å wide. The electrons' smearing of 0.4 eV, with which the phonons were calculated, can hide a weak charge-density wave. For the sums over the Fermi surface, the phonons and their coupling were interpolated onto a much denser mesh.", "In our tests on 20 superconductors, λ in r²SCAN was typically 1.5 times the value inferred from experiment.", "The remaining notes are on the crystal's structure and ground state.", "A real form can lie above another if it is made at high pressure or temperature. DFT can also misrank two forms, as r²SCAN puts rutile above anatase, and hcp Co above bcc."], "caution": "Some of these results are doubtful; see the notes after them.", "values": {"resistivity_300K_microohm_cm": 120, "resistivity_rise_300K_percent_per_K": 0.34, "resistivity_77K_microohm_cm": 26, "resistivity_of_8nm_wire_along_best_of_three_axes_300K_microohm_cm": 120, "current_weighted_mean_free_path_300K_nm": 1.1, "drude_lifetime_300K_fs": 2.4, "electronic_thermal_conductivity_by_wiedemann_franz_300K_W_per_m_K": 6.4, "plasma_energy_eV": 4.2, "root_mean_square_fermi_speed_1e6_m_per_s": 0.35, "states_of_both_spins_at_fermi_level_per_eV_per_atom": 0.79, "electron_phonon_coupling_lambda": 1.78, "transport_electron_phonon_coupling": 1.89, "phonon_energy_below_which_half_of_the_transport_coupling_lies_meV": 5.3, "phonon_energy_below_which_half_of_the_resistivity_at_77K_lies_meV": 5.0}, "measured": ["Measured: electron–phonon coupling constant 0.551 (Heusler, by McMillan's formula, Coulomb constant set to 0.13)."], "structure": {"cell": {"a": 6.063}, "sites": [["Ni", "8c", 0.25, 0.25, 0.25], ["Zr", "4a", 0, 0, 0], ["Ga", "4b", 0.5, 0.5, 0.5]], "relaxed_in": "r²SCAN", "starting_structure": "a measured one from the Crystallography Open Database"}, "ground_state": {"method": "r²SCAN", "program": "dft", "energy_above_hull_meV_per_atom": 66, "magnetic_order": "none"}, "notes_on_the_results": {"notes": ["In μΩ cm, the resistivity is 1207 times the transport coupling, λ_tr, over the square of the plasma energy in eV, times 0.99 for how fully 300 K excites the phonons, and times 0.91 for the rest: the current favours the states that scatter least, and the bands change within kT of the Fermi level. The rise with temperature and the value at 77 K are by Ziman's formula, which at 77 K lay 10 to 80% above the full Boltzmann equation in our tests.", "The mean free path is so short that a real crystal's resistivity would begin to saturate, below the value given. The wire is a square one along an edge of the cubic cell, whose walls scatter every electron diffusely. Wires in other directions may differ: in our two tests on cubic metals, they gave up to 7% more in NiAl, and about twice as much in ReO₃.", "The mean free path isn't scaled to the converged plasma energy, and its convergence with the mesh for the Fermi surface wasn't checked. With an eighth of the points on the mesh for the Fermi surface, the resistivity comes out within 1%, and the wire's differs by 1%. The full mesh's density of states is within 3% of the converged one. The phonons' own mesh wasn't refined. The phonons were calculated directly at none of the wavevectors that would double the primitive cell, so an instability there could be missed.", "Its λ is over 1.3, and one so large is often overstated. In our test, three compounds with one got about two to four times the λ that measurements give. The resistivity rises with λ. Spin fluctuations are left out, and if they are strong here they would add to the resistivity.", "The remaining notes are on the crystal's structure and ground state.", "The crystal lies 66 meV per atom above another structure of this formula, one from OQMD in space group P6_3/mmc."]}, "run_times": {"this_property": ["r²SCAN single point (4 atoms, 6×6×6 k-mesh): 5 s on 4 vCPUs (AMD EPYC).", "r²SCAN relaxation, 2 runs (4 atoms, 2 steps): 7 s (9×9×9 k-mesh) and 12 s (16×16×16 k-mesh) on 4 vCPUs (AMD EPYC).", "r²SCAN DFPT electron–phonon coupling with its ground state, Boltzmann resistivity and Eliashberg equations (4 atoms, 9×9×9 k-mesh, 3×3×3 q-mesh, 24×24×24 fine k- and q-mesh): 7.9 min on 16 vCPUs (AMD EPYC).", "Together these used 2.1 vCPU-hours."]}}